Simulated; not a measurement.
{"formula": "Rb6Pd2O5", "space_group": "Cm", "property": "effective masses", "method": {"name": "r²SCAN without spin–orbit coupling or phonons, as the bare bands' conductivity masses, averaged over each edge's carriers at 300 K", "program": "The DFT code and BoltzTraP2 26.3.1"}, "notes": ["A carrier's mass is the harmonic mean over directions.", "The distance to the next band is the least at one k-point, among the states within 0.1 eV of the edge.", "Values are capped at 50 mₑ. A heavier mass is only rough, and the interpolation's noise can make it far too light.", "Coordinates of k are in the reciprocal axes of the conventional cell."], "caution": "Some of these results are doubtful; see the notes after them.", "values": {"electron_mass_mₑ": 4.4, "electron_masses_by_direction_mₑ": {"at 5° from [101]": 2.4, "at 4° from [10−1]": 4.3, "along b": 30}, "electron_density_of_states_mass_mₑ": 5.6, "effective_density_of_conduction_states_at_300_K_per_cm3": 3.4e+20, "conduction_bottom_at": "near k = (0, 0.3, 0)", "distance_to_the_next_conduction_band_eV": 0.09, "hole_mass_mₑ": 15, "hole_masses_by_direction_mₑ": {"at 5° from [101]": 5.9, "at 7° from [10−1]": "over 50", "along b": "over 50"}, "hole_density_of_states_mass_mₑ": 14, "effective_density_of_valence_states_at_300_K_per_cm3": 1.4e+21, "valence_top_at": "zone-boundary point k = (0, 1, 0)", "distance_to_the_next_valence_band_eV": 0.12}, "structure": {"cell": {"a": 7.13, "b": 11.944, "c": 6.957, "beta": 90.43}, "sites": [["Rb", "2a", 0, 0, 0], ["Rb", "2a", 0.3241, 0, 0.6001], ["Rb", "4b", 0.1437, 0.2612, 0.3304], ["Rb", "4b", 0.1778, 0.2882, 0.8337], ["Pd", "2a", 0.4555, 0, 0.123], ["Pd", "2a", 0.8639, 0, 0.5032], ["O", "2a", 0.681, 0, 0.2916], ["O", "4b", 0.3815, 0.1586, 0.0759], ["O", "4b", 0.4951, 0.3748, 0.633]], "relaxed_in": "r²SCAN", "starting_structure": "a calculated one from the Open Quantum Materials Database"}, "ground_state": {"method": "r²SCAN", "program": "dft", "energy_above_hull_meV_per_atom": 123, "magnetic_order": "none"}, "notes_on_the_results": {"notes": ["The conduction band comes within 0.02 eV of its bottom at Γ too.", "The valence band comes within 0.02 eV of its top at Γ too.", "Holes, whose edge lies at the zone-boundary point k = (0, 1, 0): 5.90 mₑ at 5° from [101], 58 at 7° from [10−1] and 84 along b, with a harmonic mean of 15.1. Their band comes within 0.02 eV of that edge at Γ, where the gap counts as direct. Their density-of-states mass, with all bands and valleys, is 14.4 mₑ. At the edge's own wavevector, the next band lies 0.27 eV lower. Among the states within 0.1 eV of the edge, that vertical distance falls to about 0.12 eV.", "The gap of these bands, 0.75 eV, is well under HSE06's with spin–orbit coupling, 1.58, so their edges may be other states than the real ones, or have other shapes.", "The remaining notes are on the crystal's structure and ground state.", "In our tests on compounds of Rh, Ir, Pd, Pt or Au with oxygen or a halogen, so narrow a gap in r²SCAN was typically 45 to 65% narrower than HSE06's, which may itself be too wide."], "on_the_method": {"known_error": "We have no test on bands as narrow as its electrons' and holes', whose masses depend strongly on the functional, and whose real carriers often hop as small polarons."}}, "run_times": {"this_property": ["r²SCAN single point with band energies, 4 runs (13 atoms, 84 k-points): from 28 s (bands at 55 k-points) to 60 s (bands at 320 k-points) on 16 vCPUs (Intel Xeon), summing to 3.1 min.", "r²SCAN single point with band energies (13 atoms, 84 k-points, bands at 1 k-point): 34 s on 4 vCPUs (Intel Xeon).", "BoltzTraP2, band interpolation and Boltzmann transport (13 atoms, 6 bands, 311 irreducible k-points): 4 s on 4 vCPUs (AMD EPYC).", "Together these used 52 vCPU-minutes."]}}